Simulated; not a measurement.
{"formula": "ScPdPt2", "space_group": "P4/mmm", "property": "electron–phonon coupling and superconductivity", "method": {"name": "Harmonic phonons and their coupling to the electrons by linear response in r²SCAN, without spin–orbit coupling, and then the isotropic Eliashberg equations, with an assumed μ* of 0.13, the conventional value (arXiv:cond-mat/9604124), which we take at the phonons' root mean square energy", "program": "dft", "known_error": "In our tests on 39 superconductors it gave 0.3 to 5.5 times the measured transition temperature, and typically 1.3 times, on 20 its λ was typically 1.5 times the value inferred from experiment, and a few metals that hardly superconduct, or don't, got transitions of up to 12 K."}, "notes": ["The mesh of phonons stands for a supercell 12 Å wide. The electrons' smearing of 0.4 eV, with which the phonons were calculated, can hide a weak charge-density wave. For the sums over the Fermi surface, the phonons and their coupling were interpolated onto a much denser mesh.", "Spin–orbit coupling is left out, which may matter with Pt.", "A transition temperature of zero means that none was found down to 0.1 K."], "caution": "Some of these results are doubtful; see the notes after them.", "values": {"electron_phonon_coupling_lambda": 0.31, "lambda_by_the_element_that_moves": {"Sc": 0.03, "Pd": 0.07, "Pt": 0.21}, "three_lowest_branches_share_of_lambda_percent": 44, "most_strongly_coupled_share_of_the_zone_that_gives_half_of_lambda_percent": 40, "superconducting_temperature_K": 0.0, "superconducting_temperature_at_other_mu_star_K": {"0.10": 0, "0.16": 0}, "superconducting_temperature_anisotropic_K": 0.0, "sommerfeld_coefficient_with_phonon_enhancement_mJ_per_K2_per_mol_of_formula_units": 9.4, "states_of_both_spins_at_fermi_level_per_eV_per_atom": 0.76, "plasma_energy_eV": 4.8, "root_mean_square_fermi_speed_1e6_m_per_s": 0.43, "coupling_weighted_logarithmic_mean_phonon_energy_meV": 13, "coupling_weighted_root_mean_square_phonon_energy_meV": 15, "lambda_times_mean_square_phonon_energy_meV2": 72, "phonon_energy_below_which_half_of_lambda_lies_meV": 13, "highest_phonon_energy_meV": 31}, "structure": {"cell": {"a": 3.967, "c": 3.996}, "sites": [["Sc", "1a", 0, 0, 0], ["Pd", "1c", 0.5, 0.5, 0], ["Pt", "2e", 0, 0.5, 0.5]], "relaxed_in": "r²SCAN", "starting_structure": "a calculated one from the Alexandria database"}, "ground_state": {"method": "r²SCAN", "program": "dft", "energy_above_hull_meV_per_atom": 0, "magnetic_order": "none"}, "notes_on_the_results": {"notes": ["With an eighth of the points on the mesh for the Fermi surface, λ comes out 1% higher. The full mesh's density of states is within 3% of the converged one. The phonons' own mesh wasn't refined. The phonons were calculated directly at none of the wavevectors that would double the primitive cell, so an instability there could be missed."]}, "run_times": {"this_property": ["r²SCAN single point (4 atoms, 128 k-points): 6 s on 4 vCPUs (Intel Xeon).", "r²SCAN relaxation (4 atoms, 588 k-points, 4 steps): 10 s on 4 vCPUs (Intel Xeon).", "r²SCAN relaxation (4 atoms, 3,168 k-points, 3 steps): 5 s on 16 vCPUs (AMD EPYC).", "r²SCAN DFPT electron–phonon coupling with its ground state, Boltzmann resistivity and Eliashberg equations (4 atoms, 9×9×9 k-mesh, 3×3×3 q-mesh, 22×22×22 fine k- and q-mesh): 2.9 min on 60 vCPUs (Intel Xeon).", "Together these used 3.0 vCPU-hours."]}}